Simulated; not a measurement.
{"formula": "Tl2ZnSnTe4", "space_group": "I-42m", "property": "spin–orbit splittings at the band edges", "method": {"name": "r²SCAN with spin–orbit coupling", "program": "dft", "known_error": "In our tests on 11 semiconductors with no atom heavier than tellurium, r²SCAN's split-off energies were typically 5% under the measured ones (in Carrier and Wei, arXiv:cond-mat/0403409), while its gaps are usually too narrow, and its spin splittings have had only one test against measurement (Sakano et al., arXiv:1205.3005)."}, "notes": ["The bands, and so the gap, were made self-consistent with spin–orbit coupling, with no atom moved.", "Coordinates of k are in the reciprocal axes of the conventional cell.", "The remaining notes are on the crystal's structure and ground state.", "Without spin–orbit coupling, a narrow gap in r²SCAN+rVV10 of a compound of Sb, Te, Hg or Tl can be too wide as well as too narrow."], "values": {"r²SCAN_gap_without_the_coupling_eV": 0.55, "r²SCAN_gap_with_the_coupling_eV": 0.49, "valence_top_at": "zone-boundary point k = (1, 0, 0)", "conduction_bottom_at": "near k = (0.5, 0.49, 0.26)", "valence_spin_splitting_meV": 0, "valence_spin_splitting_coefficient_α_eV_Å": "under 0.05", "conduction_spin_splitting_meV": 5}, "structure": {"cell": {"a": 8.506, "c": 6.977}, "sites": [["Tl", "4c", 0, 0.5, 0], ["Zn", "2a", 0, 0, 0], ["Sn", "2b", 0, 0, 0.5], ["Te", "8i", 0.1751, 0.1751, 0.2411]], "relaxed_in": "r²SCAN+rVV10", "starting_structure": "a calculated one, made by putting other elements into a structure from the Materials Project or the Crystallography Open Database and relaxing it with the learned potential PET-OMat"}, "ground_state": {"method": "r²SCAN+rVV10", "program": "dft", "energy_above_hull_meV_per_atom": 0, "magnetic_order": "none"}, "notes_on_the_results": {"notes": ["Without the coupling, neither edge is a threefold level that lies clear of the other bands, so no split-off energy is given.", "Spins at the valence edge: the band's two branches lie within 1 meV of each other. Near the zone-boundary point k = (1, 0, 0) they have no splitting that is linear in k, or one with a coefficient under 0.05 eV Å. The fit gives about 0.016, which is too small to be resolved here.", "Spins at the conduction edge: the band's two branches lie 5.3 meV apart. The edge is a valley away from the k-points at which time reversal makes them meet, so it has no linear coefficient. Of such points the band comes nearest to the edge at the zone-boundary point k = (1, 0, 0), 132 meV higher, near which its branches part by 2αk, with α of 0.42 eV Å across [0 0 1] and next to nothing along it."]}, "run_times": {"this_property": ["r²SCAN single point, 2 runs (8 atoms): 10 s (32 k-points) and 16 s (144 k-points) on 4 vCPUs (Intel Xeon).", "r²SCAN single point with band energies, 5 runs (8 atoms, 5×5×5 k-mesh): from 11 s (bands at 15 k-points) to 27 s (bands at 27 k-points) on 4 vCPUs (Intel Xeon), summing to 95 s.", "r²SCAN+SOC single point with band energies (8 atoms, 4×4×4 k-mesh, with a search for the band edges over many further k-points): 51 s on 16 vCPUs (Intel Xeon).", "Together these used 22 vCPU-minutes."]}}